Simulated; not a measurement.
{"material": "amorphous ZrO₂", "defect": "Cu in place of Zr", "method": "These results are calculated by density functional theory, in the hybrid HSE06 unless a key names another functional. The film is modelled by 6 periodic cells, with no surface, which were chosen from 12 for a low energy and a wide gap. First the learned potential PET-MAD-S 1.6 quenched them from the melt at about 70 K/ps, with springs to keep hot anions from pairing. r²SCAN then aged each by keeping whichever of over 100 local disturbances lowered it, and r²SCAN+rVV10 relaxed it to zero stress. Plain r²SCAN then relaxed its atoms once more. Each site is a random Zr atom of a cell. The film only relaxes about the defect, and isn't melted or annealed with it, so an impurity that was there during growth may be bonded otherwise. Our plane-wave PAW DFT code relaxed each charge at fixed volume and spin, first in r²SCAN (500 eV) from distorted starts and from the neighbouring charges' structures, and then in HSE06 (450 eV) from the best of those, at Γ. Spin–orbit coupling and zero-point motion are left out. Charged cells have Kumagai and Oba's correction, and vertical levels that of Gake et al., both in our own code, with the film's dielectric constants from perturbation theory in r²SCAN, at Γ in one to three of its cells.", "known_error": "In our tests, mostly on vacancies, H and main-group guests in oxides and nitrides, a site's thermodynamic level in HSE06 moved by 0.05 eV in VASP at the same structures (root mean square), by 0.2 in a cell four times as large, and by 0.2 with 60% more starts, which moved a mean of six sites by 0.1. Most hardly moved, and a few by 1 eV or more. Those starts moved HSE06's vertical levels by 0.4 eV, and formation energies in both HSE06 and r²SCAN by 0.2, apart from two sites in Si₃N₄. Where we compared them, HSE06's gaps of such cells lay from about 1.5 eV under measured ones (SiO₂ and AlN) to about 1 over (Nb₂O₅), so whether a level near an edge is in a real film's gap isn't settled.", "check_against_measurements": "In HSE06, eleven vertical levels in amorphous oxides were 0.9 eV from measured absorption, photoemission and detrapping energies (root mean square), which misses our bar of 0.6, though an absorption also has the attraction that these leave out. The error in a change was 1.2 eV, against 2.1 for predicting none. HSE06's thermodynamic levels in two silicate glasses failed against redox potentials in melts: under 80% of pairs were in order, and changes were worse than predicting none. A melt compensates each charge and these cells don't, and the errors follow the defect's charge, by about 1 eV for each unit.", "definitions": "A level is the Fermi level at which two relaxed charges are equal in energy, whatever barrier lies between them. A vertical level keeps the atoms of its first charge, and has no attraction between electron and hole. Each method's edges are its own highest filled and lowest empty levels of the same cell with nothing added. They can be tail states, and they and the film's own traps can lie on the miscoordinated atoms that a fast quench leaves. U is the level at which a charge gains an electron less that at which it loses one. It is given only at sites where every carrier is on or beside the defect, and the spin on the Cu changes in both steps with no bond between anions made or broken, so its mean needn't be the difference of the mean levels. A carrier counts as spread if under about half of it lies in a sphere of 15 atoms' volume. So small a cell can't hold a shallow, hydrogen-like state. A state with no unpaired electron is spin-restricted. Each method has its own state of each charge, which is the lowest that it found, except that one with a spread carrier has to be 0.7 eV lower to count, and one with a carrier trapped elsewhere 0.5 eV. Charges that weren't tried can be lower, as the film itself can trap further carriers. A bond is any contact within 0.45 Å of the covalent radii's sum that no third atom bridges at over 80°. Formation energies have the Fermi level at the method's own valence edge, and exchange atoms with fcc Cu and ω-Zr. They leave out what the glass itself gained, where undoing the defect shows a gain. If the Cu held all the change, its formal valence would be the charge plus 4. An atom's spin or share is that in its Voronoi cell.", "charges_tried": ["0", "−1", "−2", "−3"], "site": "3 of 6", "place_angstrom": [9.7, 6.71, 8.46], "bonds_of_the_Zr_that_was_there_in_r2scan": "O at 2.06, O at 2.06, O at 2.10, O at 2.15, O at 2.20, O at 2.21 Å", "the_host_cells_atoms_by_number_of_bonds_in_r2scan": {"O": {"2": 2, "3": 44, "4": 26}, "Zr": {"5": 1, "6": 14, "7": 17, "8": 4}}, "structure_before_relaxing_made_from_the_r2scan_host": {"lattice_angstrom": [[10.934, -0.122, 0.162], [-0.114, 11.28, 0.072], [0.161, 0.07, 10.862]], "positions_angstrom": {"O1": [3.13, 9.31, 3.2], "O2": [2.6, 5.38, 9.8], "O3": [5.47, 4.79, 5.38], "O4": [10.8, 6.61, 10.31], "O5": [4.55, 7.03, 3.26], "O6": [2.62, 10.76, 8.12], "O7": [4.6, 0.75, 9.43], "O8": [3.43, 4.46, 2.07], "O9": [6.38, 7.21, 7.99], "O10": [10.29, 1.44, 11.53], "O11": [7.09, 6.42, 3.68], "O12": [6.81, 1.28, 4.74], "O13": [9.45, -0.11, 6.65], "O14": [0.7, 9.49, 3.93], "O15": [7.52, 9.7, 7.96], "O16": [8.4, 7.69, 9.93], "O17": [2.09, 2.19, 8.44], "O18": [2.09, 0.56, 2.9], "O19": [9.95, 2.79, 7.47], "O20": [8.09, 10.7, 4.19], "O21": [4.83, 9.09, 8.9], "O22": [7.8, 10.85, 10.19], "O23": [1.36, 7.56, 6.01], "O24": [4.35, 2.72, 0.36], "O25": [3.5, 4.63, 7.32], "O26": [9.49, 7.07, 3.08], "O27": [10.01, 9.75, 10.71], "O28": [7.24, 2.45, 10.12], "O29": [2.85, 8.97, 0.73], "O30": [9.56, 6.37, 6.43], "O31": [8.59, 5.69, 1.14], "O32": [11.3, 3.45, 9.98], "O33": [6.01, 9.33, 2.89], "O34": [0.92, 5.54, 1.14], "O35": [10.4, 11.09, 2.65], "O36": [4.42, 11.37, 4.52], "O37": [10.81, 5.21, 4.39], "O38": [1.76, 3.09, 3.58], "O39": [4.76, 0.81, 1.92], "O40": [8.69, 3.93, 5.16], "O41": [4.44, 7.04, 6.27], "O42": [0.84, 10.7, 6.16], "O43": [-0.87, 3.77, 2.12], "O44": [10.79, 1.36, 4.8], "O45": [3.03, 5.32, 4.55], "O46": [4.48, 3.01, 3.83], "O47": [6.97, 3.86, 3.37], "O48": [7.43, 1.69, 7.17], "O49": [7.08, 4.29, 7.31], "O50": [3.61, 6.7, 0.73], "O51": [1.58, 7.08, 3.39], "O52": [0.49, 8.33, 1.2], "O53": [8.52, -2.15, 1.88], "O54": [2.6, 1.38, 5.91], "O55": [9.32, 8.7, 5.12], "O56": [7.27, 0.68, 1.59], "O57": [3.28, 9.25, 5.98], "O58": [-0.09, 0.63, 8.6], "O59": [2.0, -0.06, 10.96], "O60": [5.85, 5.12, 1.22], "O61": [8.75, 4.98, 9.45], "O62": [4.89, 2.57, 6.55], "O63": [2.16, 8.43, 9.18], "O64": [5.61, 5.13, 9.49], "O65": [1.75, 2.48, 11.95], "O66": [5.15, 10.12, 0.27], "O67": [11.18, 5.35, 8.0], "O68": [6.61, 9.12, 5.47], "O69": [5.36, 10.92, 7.0], "O70": [6.27, 7.72, 11.27], "O71": [10.48, 8.63, 8.12], "O72": [1.26, 3.57, 6.27], "Zr73": [6.75, 3.14, 5.47], "Zr74": [10.09, 10.6, 4.74], "Zr75": [8.11, 3.04, 8.47], "Zr76": [9.52, 7.8, 0.93], "Zr77": [0.22, 1.96, 2.57], "Zr78": [1.01, 1.56, 10.16], "Zr79": [1.61, 5.07, 3.0], "Zr80": [6.15, 0.06, 3.25], "Zr81": [8.96, -0.27, 1.03], "Zr82": [0.53, 1.47, 6.7], "Zr83": [10.26, 4.59, 0.39], "Zr84": [1.49, 9.95, 1.99], "Zr85": [1.77, 4.26, 8.33], "Zr86": [3.31, 3.48, 5.48], "Zr87": [4.24, 4.82, 10.97], "Zr88": [5.41, 5.53, 7.36], "Zr89": [6.99, 5.89, -0.26], "Zr90": [7.69, 8.39, 3.82], "Zr91": [8.64, 5.02, 3.35], "Zr92": [4.13, 0.97, 7.46], "Zr93": [3.44, 10.21, 9.93], "Zr94": [5.26, 5.06, 3.3], "Zr95": [5.36, 8.72, 6.94], "Zr96": [4.59, 8.38, 1.72], "Zr97": [3.38, 2.28, 2.22], "Zr98": [1.96, 7.23, 10.82], "Zr99": [10.34, 4.45, 6.24], "Zr100": [7.32, 11.15, 6.26], "Zr101": [2.62, 10.86, 4.73], "Zr102": [10.79, 7.36, 4.73], "Zr103": [9.37, 10.25, 8.75], "Zr104": [3.12, 7.51, 4.69], "Zr105": [1.57, 9.12, 7.35], "Zr106": [6.62, 9.15, 9.83], "Zr107": [5.93, 1.19, 10.98], "Cu108": [9.7, 6.71, 8.46]}}, "gap_in_hse06_ev": 5.15, "gap_in_r2scan_ev": 3.99, "levels": [{"charges": "0/−1", "above_valence_edge_in_hse06_ev": 1.35, "below_conduction_edge_in_hse06_ev": 3.79, "above_valence_edge_in_r2scan_ev": 0.42}, {"charges": "−1/−2", "above_valence_edge_in_hse06_ev": 1.15, "below_conduction_edge_in_hse06_ev": 4.0, "above_valence_edge_in_r2scan_ev": 0.96}, {"charges": "−2/−3", "above_valence_edge_in_hse06_ev": 3.63, "below_conduction_edge_in_hse06_ev": 1.51, "above_valence_edge_in_r2scan_ev": 2.78}, {"charges": "0/−2", "above_valence_edge_in_hse06_ev": 1.25, "below_conduction_edge_in_hse06_ev": 3.89, "above_valence_edge_in_r2scan_ev": 0.69}], "vertical_levels": [{"from_charge": "0", "to_charge": "−1", "above_valence_edge_in_hse06_ev": 4.5, "below_conduction_edge_in_hse06_ev": 0.65}, {"from_charge": "−1", "to_charge": "−2", "above_valence_edge_in_hse06_ev": 2.34, "below_conduction_edge_in_hse06_ev": 2.8}, {"from_charge": "−2", "to_charge": "−1", "above_valence_edge_in_hse06_ev": 0.1, "below_conduction_edge_in_hse06_ev": 5.04}, {"from_charge": "−2", "to_charge": "−3", "above_valence_edge_in_hse06_ev": 4.71, "below_conduction_edge_in_hse06_ev": 0.44}, {"from_charge": "−3", "to_charge": "−2", "above_valence_edge_in_hse06_ev": 1.93, "below_conduction_edge_in_hse06_ev": 3.22}], "u_by_charge_in_hse06_ev": {"−2": 2.48}, "states_in_hse06": [{"charge": "0", "unpaired_electrons": 1, "carriers": "on or beside the defect", "lowest_of_the_charges_tried_at_fermi_levels": "below 1.25 eV", "formation_energy_in_r2scan_ev": 10.67, "bonds_of_the_added_Cu": "O at 1.85, O at 1.97, O at 1.98, O at 1.99 Å", "new_bonds_between_anions": ["O27–O71 at 1.46 Å"], "atoms_with_most_spin": [{"atom": "Cu108", "spin": 0.72}], "other_minima": [{"uncorrected_energy_over_this_in_hse06_ev": 0.14, "unpaired_electrons": 1, "carriers": "some trapped elsewhere in the film"}, {"uncorrected_energy_over_this_in_hse06_ev": 0.26, "unpaired_electrons": 1, "carriers": "some trapped elsewhere in the film"}, {"uncorrected_energy_over_this_in_hse06_ev": 0.96, "unpaired_electrons": 3}, {"uncorrected_energy_over_this_in_hse06_ev": 1.07, "unpaired_electrons": 1}], "unpaired_electrons_tried_in_either_method": [1, 3], "starts": {"HSE06": 7, "r²SCAN": 18}, "largest_force_ev_per_angstrom": 0.013, "relaxed_positions_of_atoms_that_moved_over_0.15_angstrom": {"O7": [4.44, 0.81, 9.47], "O10": [10.28, 1.28, 11.5], "O13": [9.31, -0.11, 6.5], "O15": [7.42, 9.86, 8.03], "O16": [8.32, 7.61, 10.25], "O20": [8.21, 10.69, 3.64], "O22": [8.46, 10.44, 10.34], "O27": [10.97, 9.28, 9.12], "O28": [7.23, 2.01, 9.84], "O30": [9.81, 6.41, 6.41], "O34": [0.69, 5.66, 1.21], "O50": [3.4, 6.65, 0.87], "O52": [0.42, 8.51, 0.99], "O53": [8.59, -2.3, 1.69], "O58": [-0.18, 0.8, 8.54], "O61": [8.65, 4.54, 9.85], "O63": [2.36, 8.28, 9.09], "O66": [5.34, 10.27, 0.14], "O67": [11.21, 5.14, 7.99], "O68": [6.62, 9.34, 5.38], "O70": [6.01, 7.67, 11.16], "O71": [10.34, 8.58, 8.0], "Zr76": [9.56, 7.48, 1.03], "Zr81": [8.86, -0.26, 1.36], "Zr83": [10.17, 4.46, 0.33], "Zr100": [7.14, 11.26, 6.29], "Zr103": [9.36, 10.41, 8.5], "Zr106": [6.76, 9.1, 9.91], "Cu108": [10.2, 6.65, 8.34]}}, {"charge": "−1", "unpaired_electrons": 0, "carriers": "on or beside the defect", "formation_energy_in_r2scan_ev": 11.09, "correction_included_in_hse06_ev": 0.19, "bonds_of_the_added_Cu": "O at 1.76, O at 1.84, O at 1.86, O at 1.90 Å", "other_minima": [{"uncorrected_energy_over_this_in_hse06_ev": 0.23, "unpaired_electrons": 2}, {"uncorrected_energy_over_this_in_hse06_ev": 1.95, "unpaired_electrons": 0}, {"uncorrected_energy_over_this_in_hse06_ev": 3.32, "unpaired_electrons": 2, "carriers": "some trapped elsewhere in the film"}], "unpaired_electrons_tried_in_either_method": [0, 2], "starts": {"HSE06": 4, "r²SCAN": 13}, "largest_force_ev_per_angstrom": 0.021, "relaxed_positions_of_atoms_that_moved_over_0.15_angstrom": {"O4": [10.83, 6.64, 10.15], "O16": [8.28, 7.73, 10.11], "O28": [7.12, 2.19, 9.95], "O30": [9.94, 6.47, 6.56], "O32": [11.42, 3.4, 10.07], "O61": [8.67, 4.57, 9.86], "O67": [11.04, 5.12, 8.14], "O70": [6.1, 7.7, 11.24], "Cu108": [10.48, 6.78, 8.29]}}, {"charge": "−2", "unpaired_electrons": 1, "carriers": "on or beside the defect", "lowest_of_the_charges_tried_at_fermi_levels": "above 1.25 eV and below 3.63 eV", "formation_energy_in_r2scan_ev": 12.05, "correction_included_in_hse06_ev": 0.53, "bonds_of_the_added_Cu": "O at 1.86, O at 1.94, O at 2.00, O at 2.04 Å", "atoms_with_most_spin": [{"atom": "Cu108", "spin": 0.73}], "unpaired_electrons_tried_in_either_method": [1], "starts": {"HSE06": 1, "r²SCAN": 11}, "largest_force_ev_per_angstrom": 0.025, "relaxed_positions_of_atoms_that_moved_over_0.15_angstrom": {"O16": [8.27, 7.73, 10.12], "O28": [7.13, 2.21, 9.95], "O30": [9.85, 6.43, 6.41], "O61": [8.67, 4.6, 9.83], "O67": [11.19, 5.17, 8.05], "O70": [6.08, 7.69, 11.24], "Cu108": [10.37, 6.83, 8.3]}}, {"charge": "−3", "unpaired_electrons": 0, "carriers": "on or beside the defect", "lowest_of_the_charges_tried_at_fermi_levels": "above 3.63 eV", "formation_energy_in_r2scan_ev": 14.82, "correction_included_in_hse06_ev": 1.05, "bonds_of_the_added_Cu": "O at 1.91, O at 1.91, O at 2.11 Å", "unpaired_electrons_tried_in_either_method": [0, 2], "starts": {"HSE06": 1, "r²SCAN": 11}, "largest_force_ev_per_angstrom": 0.036, "relaxed_positions_of_atoms_that_moved_over_0.15_angstrom": {"O4": [10.78, 6.54, 10.49], "O16": [8.26, 7.71, 10.17], "O28": [7.14, 2.2, 9.94], "O30": [9.35, 6.14, 5.57], "O37": [11.0, 5.06, 4.31], "O40": [8.74, 3.68, 5.15], "O50": [3.48, 6.63, 0.85], "O61": [8.66, 4.56, 9.89], "O67": [11.11, 5.33, 7.83], "O70": [6.05, 7.68, 11.23], "O71": [10.53, 8.85, 8.06], "Zr91": [8.69, 5.13, 3.58], "Cu108": [10.41, 6.99, 8.46]}}]}